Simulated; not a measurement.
{"formula": "Ni2Pd2SnSi", "space_group": "P4mm", "property": "optical response and colour of a metal", "method": {"name": "r²SCAN", "program": "dft", "known_error": "In our tests on 21 metals, its reflectance near 633 nm missed the measured one by 4 percentage points in the median, but by 19 to 28 in copper, TiN and AuAl₂, and in an earlier test by 38 in VN."}, "notes": ["The spectrum is that of independent particles, without local fields or spin–orbit coupling. The free electrons' damping isn't calculated, but taken as 0.1 eV. The transitions between bands are smeared by 0.1 eV, and their lifetimes, which would smooth peaks and dips, are left out.", "A reflectance is a flat surface's at normal incidence, and the colour is that of its mirror reflection in daylight. They and ε are means over polarisations. The film is free-standing and has that mean ε, and the sunlight is AM1.5G. The sphere is far smaller than the wavelength, and a value for a range is a mean over photon energy.", "The lowest plasmon is taken as the first energy at which ε₁ rises through zero with an ε₂ under 2, or under 5 if that zero is sharp. The strongest peak of energy loss can lie far higher. Over 8 eV ε₁ often grazes zero, so the plasmon can be many eV wide, and another zero could have counted. Its energy hasn't been tested against measurement."], "values": {"unscreened_plasma_energy_of_free_electrons_eV": 3.35, "least_unscreened_plasma_energy_over_polarisations_eV": 3.26, "polarisation_of_plasmon_and_onset": "none, as they are those of the mean ε", "lowest_plasmon_eV": 16.74, "interband_onset_eV": null, "reflectance_percent": {"450 nm": 47, "550 nm": 53, "633 nm": 55, "650 nm": 56}, "permittivity_at_633_nm": {"ε1": -2.1, "ε2": 18}, "interband_ε2": {"0.5 eV": 58, "0.75 eV": 37, "1 eV": 34, "1.25 eV": 34, "1.5 eV": 35, "2 eV": 18, "3 eV": 14, "5 eV": 7.6}, "plasmonic_quality_−ε1/ε2_at_633_nm": 0.12, "colour_CIELAB": {"L*": 78, "a*": -1, "b*": 5, "C*": 5}, "sunlight_absorbed_by_an_opaque_piece_percent": 43, "daylight_through_a_10_nm_film_percent": 25, "width_of_hyperbolic_range_eV": 0.0, "absorption_of_a_small_sphere_in_water_um2_per_um3": {"400 to 700 nm": 16, "700 to 1350 nm": 4.4}, "mean_interband_ε2_from_800_to_2500_nm": 38}, "structure": {"cell": {"a": 3.623, "c": 6.515}, "sites": [["Ni", "2c", 0.5, 0, 0], ["Pd", "1a", 0, 0, 0.3147], ["Pd", "1b", 0.5, 0.5, 0.5716], ["Sn", "1a", 0, 0, 0.7242], ["Si", "1b", 0.5, 0.5, 0.211]], "relaxed_in": "r²SCAN", "starting_structure": "a calculated one from the Open Quantum Materials Database"}, "ground_state": {"method": "r²SCAN", "program": "dft", "energy_above_hull_meV_per_atom": 69, "magnetic_order": "none"}, "notes_on_the_results": {"notes": ["The free electrons' plasma energy is 3.35 eV (3.4 across c and 3.3 along c). The mean ε₁ first rises through zero at 0.42 eV, but with an ε₂ of 66 that is too damped to count as a plasmon. The lowest zero that is sharp, or has little loss, is the plasmon at 16.74 eV.", "Up to 8 eV, the mean ε₂ of the transitions between bands has a local peak of 59 at 0.5 eV. It is already over 1 at 0.3 eV, the lowest energy that is looked at, so no onset is given. A clear window, in which it stays under 1 just above the plasmon, is looked for only where the plasmon lies under 5 eV.", "At 633 nm, by axis, ε is 0.44 + 18i across c and −7.3 + 18i along c. Depending on the polarisation, it reflects 52% across c and 61% along c, a contrast of 9 points.", "The absorption of a small sphere of it in water has no strong, clear peak between 0.5 and 5 eV, but rises to 62 μm² per μm³ by 5 eV. The sphere's plasmon needs ε₁ near −3.5 and a small ε₂.", "From 3.67 eV to 4.08 eV, ε₁ is negative for one polarisation and positive for another, and that is the widest of several such stretches. But to count as hyperbolic it has to be larger in size than ε₂ in both, and no such range is 0.05 eV wide. Within that stretch it comes nearest at 3.80 eV, where ε is −1.9 + 11i across c and 0.66 + 11i along c."]}, "run_times": {"this_property": ["r²SCAN single point with independent-particle optics (6 atoms, 720 k-points, 180-point k-mesh for the optics, 93 bands, k·p interpolation between the k-points): 60 s on 4 vCPUs (AMD EPYC)."]}}